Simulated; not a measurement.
{"material": "Im-3m Cr(100) on R-3m PtCoO₂(01-12)", "family": "joints between two conductors", "design": {"substrate": "PtCoO2", "film": "Cr", "fit": 1}, "method": "One abrupt interface between two stoichiometric slabs in vacuum, at 0 K, with the film strained to the substrate. Indices are on the axes of each space group's standard setting. Each crystal was relaxed beforehand in r²SCAN+rVV10 in VASP. The learned potential PET-MAD ranked its faces and endings, and with D3 chose the arrangement, and but for magnetic metals and some other magnets set the film's thinning and inner displacements and each slab's far face, which DFT holds as they are. r²SCAN+rVV10 in our DFT code (PAW, 480 eV, dipole correction) relaxed up to 6 Å on each side of the interface, and the same atoms of each slab alone, for up to three pairs of endings. The values are those of the pair with the highest work of separation less the cost of its two cuts, which is the potential's less what the bare slabs gain in DFT.", "check_against_measurements": {"summary": "The works were compared with published values for 30 pairs. The 6 pairs of solid elements, whose values rest on estimated surface energies, were 0.27 J/m² off (root mean square), but the 24 of a metal on a carbide, nitride or boride, mostly measured as liquid drops and then raised by 28% (the median by which the solid metals' calculated surface energies exceed their liquids' measured surface tensions), were 1.3 J/m² too high on average, and their differences hardly beat predicting none (1.15 against 1.26 J/m²). The work functions of 41 faces, nearly all of elements, were 0.31 eV off, and 0.11 eV too low on average. Works between other compounds, and the distance, are unchecked. About a fifth of the library was added after this comparison: most of its magnets, ordered alloys and semimetals, every crystal of over 24 atoms, and those with Pr, Nd or a noble gas.", "properties": {"work of separation": {"bar": "missed, with an error in a change of 1.18 J/m², against a bar of 0.45 and 1.44 for predicting no change", "least_change_taken_as_resolved": "1.45 J/m²"}, "contact potential": {"bar": "missed, with an error in a change of 0.41 eV, against a bar of 0.30 and 0.82 for predicting no change", "least_change_taken_as_resolved": "0.45 eV"}}}, "warnings": ["r²SCAN makes chromium's moments several times too large, and its real order is a spin-density wave, so these values needn't be real chromium's.", "Chromium's calculated lattice constant is 2.3% over the measured one, so the strains aren't real chromium's.", "Nothing tests how far the two crystals would react in time, or whether this interface could be grown. Other faces, endings or oxygen contents can give very different values."], "substrate": {"formula": "PtCoO2", "space_group": "R-3m", "lattice_lengths_A": [2.815, 2.815, 17.819], "face": "(01-12)", "cells_in_the_ending": 1, "outer_planes_before_relaxing": "O, PtCo at 0.5 Å, O at 1.1 Å, O at 2.4 Å", "on_the_relaxed_bare_face": "each element's outermost atom lies at a depth of 0.0 Å for O, 0.5 Å for Co and 0.6 Å for Pt", "bare_work_function_eV": 5.08}, "film": {"formula": "Cr", "space_group": "Im-3m", "lattice_lengths_A": [2.951, 2.951, 2.951], "face": "(100)", "cells_in_the_ending": 1, "outer_planes_before_relaxing": "Cr, Cr at 1.5 Å, Cr at 3.0 Å", "space_group_note": "The group is that without the spins. The cell was relaxed in a magnetic order of lower symmetry.", "note": "The lattice lengths are the unstrained crystal's, and the bare levels the strained film's.", "bare_work_function_eV": 3.84}, "fit": "2 cells of Cr(100) on 1 of PtCoO₂(01-12), with [010] along [2-1-10], in 17.3 Å² and 36 atoms; the film is strained by +4.3% and −4.6% in the plane and +0.1% along its normal", "values": {"work_of_separation_J_per_m2": 3.31, "shortest_distance_across_A": 2.06, "contact_potential_eV": -1.24}, "standard_errors": {}, "definitions": {"work_of_separation_J_per_m2": "The energy to part the interface into two relaxed slabs, with the film still strained.", "shortest_distance_across_A": "The shortest distance between an atom of the substrate and one of the film.", "contact_potential_eV": "The film's work function less the substrate's, on the bare faces that join."}, "search": ["the learned potential PET-MAD, with D3's dispersion, relaxed 32 placings, and has a work of separation of 4.92 J/m² for this one", "PtCoO₂ ends, before relaxing and in one cell of its face, in O, PtCo at 0.5 Å, O at 1.1 Å, O at 2.4 Å", "Cr ends, before relaxing and in one cell of its face, in Cr, Cr at 1.5 Å, Cr at 3.0 Å", "the potential has no spin, and was given V in place of Cr", "in the search, magnetic Cr kept its bulk's structure throughout"], "other_endings": [], "bonding": "shortest distance across 2.06 Å (Cr–O, the film's atom first); contacts within 1.17 times their covalent radii and 0.7 Å of both atoms' shortest: Cr–O 11.5 per nm² at 2.06 Å, Cr–Co 11.5 per nm² at 2.47–2.67 Å, Cr–Pt 11.5 per nm² at 2.78–2.79 Å", "magnetism": ["bulk Cr is antiferromagnetic, with 2.7 µB on Cr, which came lowest from 3 collinear starts in VASP's r²SCAN before it was relaxed, by 293 meV for each magnetic atom; longer and non-collinear orders weren't tried, and the real crystal's may differ", "in our DFT code's spheres, which differ from VASP's, its magnetic atoms nearest the interface have 2.3 to 3.0 µB on Cr, against 3.3 µB on Cr at the bare face; inside the slab they have 2.5 µB on Cr", "Cr's cells are counted as magnetic ones, and its slab's moments needn't cancel", "with spins started as in the bulk, the joined cell has −2.1 µB, and its parts 0.0"], "moments_of_the_structures_atoms_bohr_magnetons": [0.0, 0.0, 0.0, 0.0, 0.0, 0.0, 0.01, 0.0, 0.0, 0.0, -0.0, 0.0, 0.0, 0.0, -0.03, -0.06, 0.05, -0.57, 0.0, -0.0, -3.29, 2.66, -2.5, 2.52, -2.52, 2.47, -2.58, 3.02, -3.3, 2.66, -2.5, 2.52, -2.53, 2.49, -2.68, 2.33], "structure": {"cell_A": [[2.815, 0.0, 0.0], [0.0, 6.158, 0.0], [0.0, 0.0, 35.84]], "symbols": "O Co Pt O O Co Pt O O Co Pt O O Co Pt O O Co Pt O Cr Cr Cr Cr Cr Cr Cr Cr Cr Cr Cr Cr Cr Cr Cr Cr", "substrate_atoms": 20, "positions_from_the_learned_potential_A": [[1.41, 2.41, 6.82], [0.0, 3.49, 7.33], [1.41, 0.53, 7.38], [1.41, 4.72, 7.79], [0.0, 3.09, 9.14], [1.41, 4.24, 9.64], [2.81, 1.15, 9.68], [0.0, 5.38, 10.17], [1.41, 3.73, 11.46], [0.0, 4.87, 11.99], [1.41, 1.79, 11.99], [1.41, 6.02, 12.51], [0.0, 4.37, 13.81], [1.41, 5.52, 14.32], [0.0, 2.44, 14.31], [0.0, 0.52, 14.82], [1.41, 4.99, 16.18], [0.0, 6.08, 16.73], [1.41, 3.09, 16.77], [1.41, 1.13, 17.25], [1.41, 2.93, 29.02], [0.01, 4.47, 27.54], [1.41, 2.93, 26.06], [0.01, 4.47, 24.59], [1.41, 2.93, 23.11], [0.01, 4.47, 21.63], [1.41, 2.93, 20.16], [0.01, 4.47, 18.68], [1.41, 6.01, 29.02], [0.01, 1.4, 27.54], [1.41, 6.01, 26.06], [0.01, 1.4, 24.59], [1.41, 6.01, 23.11], [0.01, 1.4, 21.63], [1.41, 6.01, 20.16], [0.01, 1.4, 18.68]], "relaxed_positions_A": [[1.41, 2.41, 6.82], [0.0, 3.49, 7.33], [1.41, 0.53, 7.38], [1.41, 4.72, 7.79], [0.0, 3.09, 9.14], [1.41, 4.24, 9.64], [2.81, 1.15, 9.68], [0.0, 5.38, 10.17], [1.41, 3.73, 11.46], [0.0, 4.87, 11.99], [1.41, 1.79, 11.99], [1.41, 6.02, 12.5], [0.0, 4.38, 13.8], [1.41, 5.54, 14.32], [0.0, 2.45, 14.28], [0.0, 0.53, 14.79], [1.41, 5.03, 16.13], [0.0, 6.13, 16.73], [1.41, 3.1, 16.66], [1.41, 1.17, 17.29], [1.41, 2.92, 29.11], [0.01, 4.46, 27.63], [1.41, 2.92, 26.15], [0.01, 4.46, 24.68], [1.41, 2.91, 23.2], [0.01, 4.45, 21.72], [1.41, 2.9, 20.26], [0.0, 4.35, 18.71], [1.41, 5.99, 29.11], [0.01, 1.38, 27.63], [1.41, 5.99, 26.15], [0.01, 1.38, 24.68], [1.41, 5.99, 23.2], [0.01, 1.37, 21.72], [1.41, 5.96, 20.25], [0.01, 1.35, 18.78]], "largest_force_eV_per_A": 0.05}, "run_times": ["structure search with the learned potential PET-MAD and D3 (36 atoms): 91 s on 16 vCPUs (AMD EPYC).", "r²SCAN+rVV10 relaxation of a slab in our DFT code, 3 runs (16 to 36 atoms): 28 to 370 s each on 16 vCPUs (AMD EPYC, Intel Xeon).", "r²SCAN+rVV10 single point of a slab in our DFT code, 3 runs (16 to 36 atoms): 26 to 423 s each on 16 vCPUs (Intel Xeon)."]}